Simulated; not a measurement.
{"reaction": "SiMe3(SiH3) → SiMe2(SiH3) + Me", "what": "Loss of Me from trimethyl(silyl)silane as a radical, in the gas", "ligands": {"Me": "methyl", "SiH3": "silyl"}, "about": "Each species is calculated as one uncharged molecule in vacuum, in its lowest form found, whatever its form in a real solid, liquid or vapour. Molecules are chosen to fill series, and some have never been made.", "series": ["Loss of Me from MMe3(SiH3) as a radical, in the gas", "Loss of X from Si(SiH3)X3 as a radical, in the gas", "Loss of Me from SiMe3Z as a radical, in the gas"], "method": {"program": "The DFT code, in Gaussian basis sets, with all electrons and scalar relativity (X2C).", "structures": "Shapes, conformers and spins were searched with the learned potential OrbMol-v2. The lowest few of each spin were then relaxed in PBE0-D3(BJ), which also gave the harmonic vibrations. That used x2c-TZVPPall on C and H, and the energies' basis on other atoms.", "energies": "Single points on those structures, each with a search for lower electronic states, in x2c-TZVPPall (quadruple zeta from K on) with added diffuse functions, and with no counterpoise correction. Open shells are unrestricted, and so is a singlet where that lowers it. Each species has the spin that is lowest in ωB97M-V, which is the main method. ωB97M(2) is a double hybrid.", "CCSD(T)": "On restricted Hartree–Fock orbitals, in x2c-TZVPPall, plus MP2's change on going to x2c-QZVPPall with added diffuse functions. Hf to Hg instead have cc-pwCVTZ-PP and cc-pwCVQZ-PP, with core potentials. The valence is correlated, with any shells just under it, and the rest is frozen. It isn't extrapolated to a complete basis.", "thermal_terms": "An ideal gas at 1 bar, of rigid rotors with PBE0-D3(BJ)'s unscaled harmonic vibrations. The entropy of modes under about 100 cm⁻¹ is damped by Grimme's formula. Only one conformer counts, so entropies and free energies of floppy molecules are rough. All the methods share these terms, and the spin–orbit shift.", "charges_and_bond_orders": "Intrinsic charges and spin populations come from the DFT code's own form of intrinsic atomic orbitals, and bond orders are Wiberg–Mayer indices in similar orbitals.", "spin_orbit_coupling": "Only degenerate radicals' first-order lowering is counted, from their PBE0 orbitals, or for a free atom from the DFT code's built-in PBE atom."}, "check_against_measurements": "On 36 measured main-group bond enthalpies (nearly all to H, halogens or alkyls, and none of them to Ga or In), ωB97M-V is off by a mean of 10 kJ/mol (3.1%), and passes the marks that were set beforehand. Its changes between like molecules are 18% off, and 40 of the 40 clear ones have the right sign. The other methods' mean errors are PBE0-D3(BJ) 4.7% on 39, r²SCAN-D4 5.4% on 39, ωB97M(2) 3.3%, CCSD(T) 3.3% on 38. Cases that the two ωB97M functionals were probably fitted to don't count for those.", "check_of_the_search": "Of 139 random reactions that were searched again, with 2.5 times the effort and other random starts, 0 of 263 species and 2 of 32 saddles came out over 4 kJ/mol lower. The largest fall in a barrier was 41 kJ/mol (13%). The reaction enthalpies moved by a mean of 0.1 kJ/mol (0.04%). That leaves out 1 whose repeat hadn't ended.", "products_less_reactants": {"enthalpy_at_298_K_kJ_per_mol": {"ωB97M-V": 376.8, "PBE0-D3(BJ)": 356.5, "r²SCAN-D4": 339.6, "ωB97M(2)": 376.3, "CCSD(T)": 367.1}, "agreement": "The 5 values agree on its sign. They span 37 kJ/mol, or 10% of ωB97M-V's.", "its_parts_kJ_per_mol": {"ωB97M-V electronic energy": 391.7, "spin–orbit shift": 0.0, "PBE0-D3(BJ) zero-point energy": -20.2, "heating to 298 K": 5.2}, "PBE0-D3(BJ)_entropy_at_298_K_J_per_mol_K": 173, "ωB97M-V_Gibbs_energy_at_1_bar_kJ_per_mol": {"298 K": 325, "500 K": 290, "700 K": 255}, "D3(BJ)_dispersion's_part_of_PBE0's_value_kJ_per_mol": 8.1}, "the_broken_bond_in_PBE0-D3(BJ)": {"ligand": "Me", "distances_Å": {"Si–C": 1.878}, "bond_order": 0.92, "relaxed_force_constant_N_per_m": 278, "ligand's_intrinsic_charge_e": -0.28, "electronic_energy_to_part_the_unrelaxed_fragments_kJ_per_mol": 409, "their_relaxation_afterwards_kJ_per_mol": {"the rest": -2, "the ligand": -36}}, "ceilings_on_the_rate": {"method": "A rough ceiling, as no path was searched: the equilibrium constant, times the rate at which the two products would rejoin if every collision of hard spheres 5 Å across did so, and at most kT/h. A barrier to rejoining, a change of spin or the need to line up makes the real rate lower, perhaps by powers of ten. It's the forward rate alone, in the high-pressure limit, so a small molecule at a reactor's pressure can be far slower, and a surface far faster. The rates aren't checked against measurements, and an error of 10 kJ/mol changes one 8-fold at 300 °C. The methods share their entropies, whose error can be tenfold too, and isn't in the spread.", "200 °C": {"log10_of_the_rate_per_s": {"ωB97M-V": -22.5, "PBE0-D3(BJ)": -20.2, "r²SCAN-D4": -18.4, "ωB97M(2)": -22.4, "CCSD(T)": -21.4}, "spread_across_methods_in_powers_of_ten": 4.1, "in_ωB97M-V": {"set_by": "the products' parting", "ΔH_kJ_per_mol": 377, "log10_of_the_prefactor_of_exp(−ΔH/RT)_per_s": 19.1}}, "300 °C": {"log10_of_the_rate_per_s": {"ωB97M-V": -15.3, "PBE0-D3(BJ)": -13.4, "r²SCAN-D4": -11.9, "ωB97M(2)": -15.2, "CCSD(T)": -14.4}, "spread_across_methods_in_powers_of_ten": 3.4, "in_ωB97M-V": {"set_by": "the products' parting", "ΔH_kJ_per_mol": 377, "log10_of_the_prefactor_of_exp(−ΔH/RT)_per_s": 19.1}}, "400 °C": {"log10_of_the_rate_per_s": {"ωB97M-V": -10.2, "PBE0-D3(BJ)": -8.6, "r²SCAN-D4": -7.3, "ωB97M(2)": -10.2, "CCSD(T)": -9.4}, "spread_across_methods_in_powers_of_ten": 2.9, "in_ωB97M-V": {"set_by": "the products' parting", "ΔH_kJ_per_mol": 376, "log10_of_the_prefactor_of_exp(−ΔH/RT)_per_s": 19.0}}}, "species": [{"species": "SiMe3(SiH3)", "name": "trimethyl(silyl)silane", "formula": "C3H12Si2", "spin": "singlet", "starts_relaxed": {"by the learned potential": 16, "by DFT, until clearly higher": 1}, "in_PBE0-D3(BJ)": {"bonds_to_the_centre": [{"ligand": "Me", "count": 3, "distances_Å": {"Si–C": 1.878}, "bond_order": 0.92, "relaxed_force_constant_N_per_m": 278, "ligand's_intrinsic_charge_e": -0.28}, {"ligand": "SiH3", "count": 1, "distances_Å": {"Si–Si": 2.347}, "bond_order": 0.94, "relaxed_force_constant_N_per_m": 164, "ligand's_intrinsic_charge_e": -0.08}], "angles_degrees": {"C–Si–C": [110], "C–Si–Si": [109]}, "centre's_charge_e": {"intrinsic": 0.9}, "dipole_moment_D": 1.29, "highest_filled_level_eV": -7.51, "orbital_gap_eV": 7.21, "zero_point_energy_kJ_per_mol": 355.3, "entropy_at_298_K_J_per_mol_K": 391, "strongest_harmonic_infrared_bands_[cm⁻¹,km/mol]": [[840, 366], [858, 91], [940, 91], [2186, 72], [2195, 211]], "atoms_Å": "Si 0.000 0.000 0.000; C -0.480 -1.787 0.321; H 0.398 -2.401 0.531; H -1.150 -1.852 1.182; H -0.995 -2.220 -0.539; C 0.885 0.699 1.501; H 1.178 1.738 1.341; H 1.786 0.127 1.732; H 0.232 0.665 2.378; C -1.538 1.016 -0.360; H -2.071 0.632 -1.232; H -2.221 0.986 0.492; H -1.286 2.060 -0.553; Si 1.437 0.094 -1.854; H 0.782 -0.449 -3.078; H 1.849 1.496 -2.149; H 2.678 -0.699 -1.621"}}, {"species": "SiMe2(SiH3)", "name": "dimethyl(silyl)silicon", "formula": "C2H9Si2", "spin": "doublet", "⟨S²⟩_in_ωB97M-V": 0.752, "starts_relaxed": {"by the learned potential": 16, "by DFT, until clearly higher": 1}, "in_PBE0-D3(BJ)": {"bonds_to_the_centre": [{"ligand": "Me", "count": 2, "distances_Å": {"Si–C": 1.881}, "bond_order": 0.95, "relaxed_force_constant_N_per_m": 270, "ligand's_intrinsic_charge_e": -0.25}, {"ligand": "SiH3", "count": 1, "distances_Å": {"Si–Si": 2.331}, "bond_order": 1.0, "relaxed_force_constant_N_per_m": 161, "ligand's_intrinsic_charge_e": -0.04}], "angles_degrees": {"C–Si–C": [111], "C–Si–Si": [113]}, "centre's_charge_e": {"intrinsic": 0.56}, "centre's_intrinsic_spin_population": 0.9, "dipole_moment_D": 1.32, "highest_filled_level_eV": -5.47, "orbital_gap_eV": 3.45, "zero_point_energy_kJ_per_mol": 257.0, "entropy_at_298_K_J_per_mol_K": 370, "strongest_harmonic_infrared_bands_[cm⁻¹,km/mol]": [[850, 269], [887, 59], [935, 83], [2165, 105], [2204, 172]], "atoms_Å": "Si 0.000 0.000 0.000; C 1.668 -0.834 -0.241; H 1.591 -1.915 -0.121; H 2.394 -0.461 0.485; H 2.059 -0.630 -1.243; C 0.154 1.865 -0.193; H 0.862 2.269 0.533; H -0.807 2.359 -0.045; H 0.517 2.119 -1.194; Si -1.679 -0.918 -1.330; H -2.982 -0.270 -1.016; H -1.801 -2.376 -1.053; H -1.436 -0.756 -2.795"}}, {"species": "Me", "name": "methyl radical", "formula": "CH3", "smiles": "[CH3]", "spin": "doublet", "⟨S²⟩_in_ωB97M-V": 0.753}], "run_times": ["search over shapes, conformers and spins, with the learned potential OrbMol-v2, 3 runs (4 to 17 atoms): 14 to 27 s each on 4 vCPUs (AMD EPYC).", "PBE0-D3(BJ) relaxations and vibrations, in the DFT code (17 atoms): 41 s on 8 vCPUs (AMD EPYC).", "single points in four functionals, with PBE0's charges and bond orders, in the DFT code (17 atoms): 58 s on 8 vCPUs (AMD EPYC).", "PBE0-D3(BJ) relaxations and vibrations, in the DFT code, 2 runs (4 to 13 atoms): 14 to 106 s each on 4 vCPUs (AMD EPYC, Intel Xeon).", "single points in four functionals, with PBE0's charges and bond orders, in the DFT code, 2 runs (4 to 13 atoms): 15 to 75 s each on 4 vCPUs (AMD EPYC).", "CCSD(T) in a triple-zeta basis, and MP2 in a quadruple-zeta one, in the DFT code, 2 runs (13 to 17 atoms): 77 to 79 s each on 16 vCPUs (AMD EPYC).", "CCSD(T) in a triple-zeta basis, and MP2 in a quadruple-zeta one, in the DFT code (4 atoms): 4 s on 4 vCPUs (AMD EPYC).", "PBE0-D3(BJ) single points of the two unrelaxed fragments, in the DFT code (13 atoms): 6 s on 4 vCPUs (AMD EPYC)."]}